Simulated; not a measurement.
{"formula": "ZrAgAu", "space_group": "P2_1/m", "property": "orbital make-up of the electronic states", "method": {"name": "r²SCAN, with Löwdin's projections of the states", "program": "our DFT code", "known_error": "In our tests on 61 crystals, our DFT code and VASP agreed within 0.05 eV on a centre and 1 point on a share nine times in ten, but another choice of orbitals often changes a share by 10 to 60% of itself, and typically moves a centre by 0.1 eV, or by 0.3 for an early metal's d and 0.7 for a metal's p."}, "notes": ["Our DFT code projects the states on free atoms' orbitals, made orthogonal by Löwdin's method, and our own script averages over energy, so counts and shares are approximate.", "A shell's centre is the mean energy of the middle 80% of its filled states, over all its element's atoms, and its marks are the means around their 10% and 90% points. Its count includes its share of the bonds, so a formally empty shell has one too.", "Energies are from the Fermi level, and states are counted down to −12 eV, or −17 for Zr 4d. A shell may have gaps between its marks, so its centre is a mean and needn't be a level. Weight in a distant band can pull a mark far out, and the centre too.", "Densities of states are of both spins, and are converged to about 5%, except beside narrow peaks and in dips. Those at the Fermi level are averaged over about 0.1 eV, so beside a steep edge they take in its tail.", "The rest of the states lies in shells that aren't named, such as most elements' outer s, or in no orbital, as between the atoms. Most metals' empty p shells aren't projected on, so their neighbours' counts and shares take in part of that weight.", "These states are calculated without spin–orbit coupling, which would split Au 5d.", "The remaining notes are on the crystal's structure and ground state.", "r²SCAN can give a metal moments that are too large, or that the real one lacks, and can choose the wrong order."], "caution": "The crystal's structure or ground state is in some doubt; see the notes after the results.", "structure": {"cell": {"a": 5.077, "b": 4.99, "c": 5.082, "beta": 119.09}, "sites": [["Zr", "2e", 0.02, 0.25, 0.2246], ["Ag", "2e", 0.3551, 0.25, 0.8819], ["Au", "2e", 0.6786, 0.25, 0.5409]], "relaxed_in": "r²SCAN", "starting_structure": "a calculated one from the Alexandria database"}, "values": {"filled_shells": {"Zr 4d": {"electrons_per_atom": 3.2, "centre_eV": -2.63, "lower_mark_eV": -6.4, "upper_mark_eV": -0.5}, "Ag 4d": {"electrons_per_atom": 9.7, "centre_eV": -5.58, "lower_mark_eV": -6.7, "upper_mark_eV": -4.3}, "Au 5d": {"electrons_per_atom": 9.5, "centre_eV": -5.47, "lower_mark_eV": -6.7, "upper_mark_eV": -4.2}}, "states_at_the_fermi_level_per_eV_per_atom": 0.29, "mean_states_per_eV_per_atom_in_ranges_from_the_fermi_level": {"−1.5 to 0 eV": 0.44, "−0.3 to 0 eV": 0.26, "0 to 0.3 eV": 0.39, "0 to 1.5 eV": 0.81}, "shares_at_the_fermi_level_percent": {"Zr 4d": 68, "Au 5d": 7, "Ag 4d": 3, "the rest": 22}, "states_at_the_fermi_level_per_eV_per_atom_of_its_element": {"Zr 4d": 0.59, "Ag 4d": 0.025, "Au 5d": 0.058}}, "ground_state": {"method": "r²SCAN", "program": "our DFT code", "energy_above_hull_meV_per_atom": 26, "magnetic_order": "antiferromagnetic", "kind_of_order_is_decided_in_this_method": false}, "notes_on_the_results": {"notes": ["Within 1.5 eV of the Fermi level the density of states, per eV and atom and averaged over about 0.1 eV, is highest (1.20) at +1.10 eV. Within 1.5 eV of the Fermi level it is lowest (0.26) at −0.15 eV.", "The remaining notes are on the crystal's structure and ground state.", "The magnetic order is undecided, since the lowest states are too close to rank with confidence."]}, "run_times": {"this_property": ["Our DFT code, r²SCAN single point with density of states (12 atoms, 196 k-points, 1,352-point k-mesh for the density of states, spin-polarised): 67 s on 16 vCPUs (AMD EPYC)."]}}